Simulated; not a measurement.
{"formula": "Mg4In2N", "space_group": "I4_1/amd", "property": "optical response and colour of a metal", "method": {"name": "r²SCAN", "program": "dft", "known_error": "In our tests on 21 metals, its reflectance near 633 nm missed the measured one by 4 percentage points in the median, but by 19 to 28 in copper, TiN and AuAl₂, and in an earlier test by 38 in VN."}, "notes": ["The spectrum is that of independent particles, without local fields or spin–orbit coupling. The free electrons' damping isn't calculated, but taken as 0.1 eV. The transitions between bands are smeared by 0.1 eV, and their lifetimes, which would smooth peaks and dips, are left out.", "A reflectance is a flat surface's at normal incidence, and the colour is that of its mirror reflection in daylight. They and ε are means over polarisations. The film is free-standing and has that mean ε, and the sunlight is AM1.5G. The sphere is far smaller than the wavelength, and a value for a range is a mean over photon energy. The dip is the lowest clear local minimum from 390 to 750 nm, and its place is only rough.", "The lowest plasmon is taken as the first energy at which ε₁ rises through zero with an ε₂ under 2, or under 5 if that zero is sharp. The strongest peak of energy loss can lie far higher. Over 8 eV ε₁ often grazes zero, so the plasmon can be many eV wide, and another zero could have counted. Its energy hasn't been tested against measurement."], "values": {"unscreened_plasma_energy_of_free_electrons_eV": 3.75, "least_unscreened_plasma_energy_over_polarisations_eV": 1.61, "polarisation_of_plasmon_and_onset": "across c", "lowest_plasmon_eV": 12.32, "interband_onset_eV": null, "reflectance_percent": {"450 nm": 64, "550 nm": 58, "633 nm": 51, "650 nm": 51}, "permittivity_at_633_nm": {"ε1": 10, "ε2": 23}, "dip_in_reflectance": {"wavelength_nm": 660, "reflectance_percent": 51}, "interband_ε2": {"0.5 eV": 9.1, "0.75 eV": 18, "1 eV": 24, "1.25 eV": 26, "1.5 eV": 27, "2 eV": 23, "3 eV": 21, "5 eV": 4.2}, "colour_CIELAB": {"L*": 80, "a*": -3, "b*": -6, "C*": 6}, "sunlight_absorbed_by_an_opaque_piece_percent": 43, "daylight_through_a_10_nm_film_percent": 14, "width_of_hyperbolic_range_eV": 0.31, "absorption_of_a_small_sphere_in_water_um2_per_um3": {"400 to 700 nm": 9.6, "700 to 1350 nm": 4.4}, "mean_interband_ε2_from_800_to_2500_nm": 22}, "structure": {"origin_choice": 2, "cell": {"a": 4.393, "c": 26.34}, "sites": [["Mg", "8e", 0, 0.25, 0.1231], ["Mg", "8e", 0, 0.25, 0.7945], ["In", "8e", 0, 0.25, 0.2875], ["N", "4a", 0, 0.75, 0.125]], "relaxed_in": "r²SCAN", "starting_structure": "a calculated one, made by putting other elements into a structure from the Materials Project or the Crystallography Open Database and relaxing it with the learned potential PET-OMat"}, "ground_state": {"method": "r²SCAN", "program": "dft", "energy_above_hull_meV_per_atom": 14, "magnetic_order": "none"}, "notes_on_the_results": {"notes": ["The free electrons' plasma energy is 3.75 eV (4.4 across c and 1.6 along c). The plasmon is given for light polarised across c, where the crystal conducts best. That polarisation's ε₁ first rises through zero at 0.82 eV, but with an ε₂ of 19 that is too damped to count as a plasmon. The lowest zero that is sharp, or has little loss, is the plasmon at 12.32 eV.", "Up to 8 eV, the mean ε₂ of the transitions between bands has local peaks of 29 at 1.4 eV and 32 at 2.4 eV. For light polarised across c, the ε₂ of the transitions between bands is already over 1 at 0.3 eV, the lowest energy that is looked at, so no onset is given. A clear window, in which it stays under 1 just above the plasmon, is looked for only where the plasmon lies under 5 eV.", "The absorption of a small sphere of it in water has no strong, clear peak between 0.5 and 5 eV, but rises to 94 μm² per μm³ by 5 eV. The sphere's plasmon needs ε₁ near −3.5 and a small ε₂.", "From 0.3 eV, the lowest energy that is looked at, to 0.61 eV the crystal is hyperbolic: ε₁ is negative for one polarisation and positive for another, and in both larger in size than ε₂. The loss matters least at 0.39 eV, where ε is −91 + 41i across c and 25 + 11i along c. Its upper end is set by the negative ε₁, and just beyond it ε is −19 + 20i across c."]}, "run_times": {"this_property": ["r²SCAN single point with independent-particle optics (14 atoms, 256 k-points, 75 empty bands): 24 min on 4 vCPUs (AMD EPYC)."]}}